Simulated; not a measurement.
{"formula": "VPd6Zn5", "space_group": "Cmmm", "property": "orbital make-up of the electronic states", "method": {"name": "r²SCAN, with Löwdin's projections of the states", "program": "our DFT code", "known_error": "In our tests on 61 crystals, our DFT code and VASP agreed within 0.05 eV on a centre and 1 point on a share nine times in ten, but another choice of orbitals often changes a share by 10 to 60% of itself, and typically moves a centre by 0.1 eV, or by 0.3 for an early metal's d and 0.7 for a metal's p."}, "notes": ["Our DFT code projects the states on free atoms' orbitals, made orthogonal by Löwdin's method, and our own script averages over energy, so counts and shares are approximate.", "A shell's centre is the mean energy of the middle 80% of its filled states, over all its element's atoms, and its marks are the means around their 10% and 90% points. Its count includes its share of the bonds, so a formally empty shell has one too.", "In our tests against measurement (in arXiv:1505.05245 and arXiv:2007.11150), r²SCAN put the d states of Zn and Cd 1.6 to 3.2 eV too high.", "Energies are from the Fermi level, and states are counted down to −12 eV, or −17 for V 3d and Zn 3d. A shell may have gaps between its marks, so its centre is a mean and needn't be a level. Weight in a distant band can pull a mark far out, and the centre too.", "Densities of states are of both spins, and are converged to about 5%, except beside narrow peaks and in dips. Those at the Fermi level are averaged over about 0.1 eV, so beside a steep edge they take in its tail.", "The remaining notes are on the crystal's structure and ground state.", "r²SCAN can give a metal moments that are too large, or that the real one lacks, and can choose the wrong order."], "caution": "Some of these results are doubtful; see the notes after them.", "values": {"filled_shells": {"V 3d": {"electrons_per_atom": 3.8, "centre_eV": -1.58, "lower_mark_eV": -4.6, "upper_mark_eV": -0.2}, "Pd 4d": {"electrons_per_atom": 9.5, "centre_eV": -3.37, "lower_mark_eV": -5.4, "upper_mark_eV": -2.0}, "Zn 3d": {"electrons_per_atom": 10.0, "centre_eV": -7.43, "lower_mark_eV": -7.8, "upper_mark_eV": -6.6}}, "states_at_the_fermi_level_per_eV_per_atom": 0.31, "mean_states_per_eV_per_atom_in_ranges_from_the_fermi_level": {"−1.5 to 0 eV": 0.41, "−0.3 to 0 eV": 0.38, "0 to 0.3 eV": 0.27, "0 to 1.5 eV": 0.39}, "shares_at_the_fermi_level_percent": {"V 3d": 32, "Pd 4d": 21, "Zn 3d": 1, "the rest": 46}, "states_at_the_fermi_level_per_eV_per_atom_of_its_element": {"V 3d": 1.18, "Pd 4d": 0.13, "Zn 3d": 0.007}}, "structure": {"cell": {"a": 4.053, "b": 12.214, "c": 6.849}, "sites": [["V", "2a", 0, 0, 0], ["Pd", "4l", 0, 0.5, 0.2543], ["Pd", "8n", 0, 0.168, 0.2535], ["Zn", "2d", 0, 0, 0.5], ["Zn", "4i", 0, 0.3352, 0], ["Zn", "4j", 0, 0.3354, 0.5]], "relaxed_in": "r²SCAN", "starting_structure": "a calculated one from the Alexandria database"}, "ground_state": {"method": "r²SCAN", "program": "our DFT code", "energy_above_hull_meV_per_atom": 32, "magnetic_order": "antiferromagnetic"}, "notes_on_the_results": {"notes": ["Within 1.5 eV of the Fermi level the density of states, per eV and atom and averaged over about 0.1 eV, is highest (0.65) at −0.45 eV. Within 1.5 eV of the Fermi level it is lowest (0.26) at +0.15 eV.", "The rest of the states lies in shells that aren't named, such as most elements' outer s, or in no orbital, as between the atoms. At the Fermi level it is so large that the named shells are a poor description. Most metals' empty p shells aren't projected on, so their neighbours' counts and shares take in part of that weight."]}, "run_times": {"this_property": ["Our DFT code, r²SCAN single point with density of states (24 atoms, 6×6×6 k-mesh, 1,100-point k-mesh for the density of states, spin-polarised): 2.1 min on 16 vCPUs (AMD EPYC)."]}}